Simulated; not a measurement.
{"material": "amorphous Ta₆₆Y₂₁Al₁₃ oxide", "family": "amorphous high-κ oxides", "design": {"base": "Ta", "second": "Al", "second_percent": 13, "third": "Y", "third_percent": 21, "fourth": null, "fourth_percent": 0, "nitrogen": 0}, "nominal_atomic_percent": {"Al": 4.11, "O": 68.35, "Ta": 20.89, "Y": 6.65}, "method": "The learned potential PET-MAD-S 1.6 cooled 6 melts of about 101 atoms (starting temperature 4000 to 4400 K) at 87 to 98 K/ps, with its pressure corrected to DFT's, to 45% of their starting temperature, and then to 300 K in a few ps. r²SCAN+rVV10 then relaxed each glass's atoms and volume at 0 K. Springs kept the hot anions from pairing. So fast a quench leaves more disorder than a real glass has, and the composition may really crystallise or unmix. VASP then calculated the cells in r²SCAN+rVV10 at one k-point, without spin. A cell counts as relaxed if no force is over 0.15 eV/Å. A learned potential proposes how the ions follow a strain or a field, and directions in which it slides are pinned. That can leave one cell's modulus a fifth too high. The moduli are Voigt's averages, an upper bound. Neighbours are counted within 1.32 times the cation's usual distance to its three nearest anions, and their means are over the cations. The mean bond length averages each kind of bond's median. The formation energy is from the elements' crystals and molecules, whose runs had their own cutoff and k-meshes, with no correction. The electrons' responses are plain r²SCAN's. The spectrum is of independent electrons on a finer mesh, with the empty bands raised by HSE06's shift. Tauc's line is fitted where α is 30,000 to 200,000 per cm, and no gap is given where it ends well below the cells' lowest transitions. The index is at 633 nm, from ε∞ in a finite field, with that spectrum's dispersion.", "check_against_measurements": {"summary": "Against measurements on dense films and bulk glasses of oxides and oxynitrides, this method's mean error, and its root-mean-square error in a change, were: density 1% low and 5% (45 cases); Young's modulus 18% low and 21% (29 cases); index 1% high and 3% (34 cases); dielectric constant κ 3% low and 37% (76 cases); Tauc gap 13% low and 23% (31 cases, and 1 with no value). Over amorphous materials of all sorts, they were 1% high and 2% for 50 bond lengths, and 1% high and 13% for 53 coordination numbers. No formation energy or thermal conductivity was compared.", "properties": {"density": {"bar": "met", "least_change_taken_as_resolved": "12%"}, "Young's modulus": {"bar": "missed, with an error in a change of 21% (23% among films), against a bar of 11% and 64% for predicting no change", "least_change_taken_as_resolved": "26%"}, "refractive index": {"bar": "missed, with an error in a change of 4.1% among films, against a bar of 3.5% and 19% for predicting no change", "least_change_taken_as_resolved": "7%"}, "dielectric constant κ": {"bar": "missed, with an error in a change of 37% (45% among films), against a bar of 15% and 90% for predicting no change", "least_change_taken_as_resolved": "57%"}, "Tauc gap": {"bar": "missed, with an error in a change of 23%, against a bar of 9% and 39% for predicting no change", "least_change_taken_as_resolved": "26%"}, "mean bond length": {"bar": "missed, with an error in a change of 2.7% among films, against a bar of 2% and 22% for predicting no change", "least_change_taken_as_resolved": "4%"}, "mean coordination number": {"bar": "missed, with an error in a change of 13% (15% among films), against a bar of 10% and 69% for predicting no change", "least_change_taken_as_resolved": "17%"}}}, "density_g_per_cm3": {"mean": 6.965, "standard_error": 0.091, "cells": 6}, "youngs_modulus_gpa": {"mean": 98.524, "standard_error": 4.316, "cells": 6}, "refractive_index": {"mean": 2.039, "standard_error": 0.021, "cells": 4}, "static_dielectric_constant": {"mean": 17.516, "standard_error": 0.796, "cells": 4}, "tauc_gap_ev": {"mean": 4.821, "standard_error": 0.034, "cells": 4}, "mean_coordination": {"mean": 5.865, "standard_error": 0.059, "cells": 6}, "mean_bond_length_angstrom": {"mean": 2.044, "standard_error": 0.005, "cells": 6}, "formation_energy_ev_per_atom": {"mean": -3.223, "standard_error": 0.006, "cells": 6}, "reuss_lower_bound_on_youngs_modulus_gpa": 84.423, "neighbours": {"Al": {"O": {"number": 4.48, "median_distance_angstrom": 1.789}}, "O": {"Al": {"number": 0.27, "median_distance_angstrom": 1.789}, "Ta": {"number": 1.757, "median_distance_angstrom": 1.968}, "Y": {"number": 0.687, "median_distance_angstrom": 2.336}}, "Ta": {"O": {"number": 5.74, "median_distance_angstrom": 1.968}}, "Y": {"O": {"number": 7.125, "median_distance_angstrom": 2.336}}}, "spectrum": {"note": "Near and below the gap it includes the defect states that so fast a quench leaves.", "photon_energy_ev": [3.8, 4.3, 4.8, 5.3, 5.8, 6.3, 6.8, 7.3, 7.8], "epsilon_2": [0.0, 0.0, 0.023, 0.422, 1.647, 3.497, 4.604, 4.901, 4.772]}, "notes_on_the_results": {"remarks": ["HSE06's highest filled and lowest empty levels at Γ, which may be a defect's, lie 4.80, 4.95, 4.92, 4.64 eV apart in the cells. It puts the six levels on each side of the gap 1.08 eV further apart, on average, than r²SCAN does.", "Tauc's line is fitted to the cells' mean r²SCAN spectrum of independent electrons, raised by that much, where α is 30,000 to 200,000 cm⁻¹. α first reaches 10,000 cm⁻¹ at 5.00 eV and 100,000 cm⁻¹ at 5.55 eV.", "The cells' own indices are 2.084, 2.024, 2.059, 1.989, and those cells' mean density is 6.984 g/cm³."]}, "run_times": ["melt and quench on the learned potential PET-MAD-S 1.6 (with VASP's single points, to correct its pressure), 6 runs (101 to 102 atoms): 7,457 to 8,630 s each on 4 vCPUs (AMD EPYC).", "r²SCAN+rVV10 relaxation in VASP, 6 runs (101 to 102 atoms): 403 to 1,710 s each on 16 vCPUs (AMD EPYC, Intel Xeon).", "r²SCAN response to a field in VASP, 4 runs (101 atoms): 963 to 2,849 s each on 16 vCPUs (AMD EPYC, Intel Xeon).", "r²SCAN+rVV10 force constants in VASP, 4 runs (101 atoms): 420 to 1,000 s each on 16 vCPUs (AMD EPYC, Intel Xeon).", "r²SCAN+rVV10 elastic constants in VASP, 6 runs (101 to 102 atoms): 930 to 1,485 s each on 16 vCPUs (AMD EPYC).", "HSE06 levels in VASP, 4 runs (101 atoms): 252 to 333 s each on 16 vCPUs (AMD EPYC).", "r²SCAN optical spectrum in VASP, 4 runs (101 atoms): 557 to 1,455 s each on 16 vCPUs (AMD EPYC)."]}